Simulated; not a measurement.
{"formula": "Y3RhSn3", "space_group": "C2/m", "property": "Mössbauer parameters", "of": {"nucleus": "119Sn"}, "method": {"name": "r²SCAN", "program": "dft", "known_error": "In our tests its isomer shifts missed 27 measured ones by 0.12 mm/s on average, and its splittings were typically a quarter off, and too large for tin(II)."}, "notes": ["The parameters are for atoms at rest. Velocities are for the γ ray of 23.87 keV. The splitting has the sign of eQVzz, for the excited level's tabulated quadrupole moment Q of −132 mb (Stone, IAEA, INDC(NDS)-0833, 2021). A site's number counts its element's sites in the structure's order.", "The isomer shift is against CaSnO₃ or SnO₂, from the density at the nucleus by a straight line that is fitted to the measured shifts of 27 sites. How well it ranks similar crystals hasn't been tested.", "Spin–orbit coupling is left out, which can move the gradients at and beside Sn. In our tests it moved some heavy elements' by next to nothing, and Bi's in Bi₂Se₃ by over half."], "values": {"sites": {"Sn1": {"isomer_shift_mm_per_s": 1.74, "quadrupole_splitting_mm_per_s": -1.44, "Vzz_1e21_V_per_m2": 16.3, "asymmetry": 0.63, "Vzz_axis": "at 74° to its shortest bond (to Rh)"}, "Sn2": {"isomer_shift_mm_per_s": 1.9, "quadrupole_splitting_mm_per_s": 0.99, "Vzz_1e21_V_per_m2": -11.9, "asymmetry": 0.09, "Vzz_axis": "along b"}, "Sn3": {"isomer_shift_mm_per_s": 1.78, "quadrupole_splitting_mm_per_s": -1.2, "Vzz_1e21_V_per_m2": 14.5, "asymmetry": 0.07, "Vzz_axis": "towards a neighbouring Sn"}}, "mean_isomer_shift_mm_per_s": 1.81}, "structure": {"cell": {"a": 11.123, "b": 4.479, "c": 14.891, "beta": 109.22}, "sites": [["Y", "4i", 0.0235, 0, 0.3812], ["Y", "4i", 0.0985, 0, 0.9218], ["Y", "4i", 0.2373, 0, 0.2389], ["Rh", "4i", 0.2572, 0, 0.6134], ["Sn", "4i", 0.3535, 0, 0.4627], ["Sn", "4i", 0.3722, 0, 0.9234], ["Sn", "4i", 0.4764, 0, 0.7644]], "relaxed_in": "r²SCAN", "starting_structure": "a calculated one from the Alexandria database"}, "ground_state": {"method": "r²SCAN", "program": "dft", "energy_above_hull_meV_per_atom": 13, "magnetic_order": "none"}, "notes_on_the_results": {"notes": ["By Löwdin's projections, Sn1's valence shell holds 1.35 s and 2.95 p electrons, of which the p orbital along the axis of Vzz holds 0.87 electrons, and the two across it 1.04 each on average; Sn2's valence shell holds 1.35 s and 3.08 p electrons, of which the p orbital along the axis of Vzz holds 1.15 electrons, and the two across it 0.96 each on average; Sn3's valence shell holds 1.33 s and 3.15 p electrons, of which the p orbital along the axis of Vzz holds 0.91 electrons, and the two across it 1.12 each on average. These counts move charge from anions to cations, so they compare only between sites with like neighbours, and to about 0.03 electron. In our tests such counts followed large changes of a gradient, but not always those of about 10%. In a few test crystals an s electron was worth about +3.6 mm/s of shift, and a p electron −0.4."]}, "run_times": {"this_property": ["r²SCAN single point with electric field gradients, 2 runs (14 atoms): 15 s (288 k-points) and 25 s (576 k-points) on 16 vCPUs (AMD EPYC).", "r²SCAN single point (14 atoms, 288 k-points): 23 s on 16 vCPUs (AMD EPYC).", "Together these used 17 vCPU-minutes."]}}